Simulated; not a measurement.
{"series": "ZrO2 with 1 Sn on cation sites and n uncompensated anion vacancies, in a cell of 32 formula units, stress-free", "what_changes": "the number n", "about": "These values are gathered from the members' own records, and the series may have further members that aren't given here. A pair of members is compared in the methods that have both. The methods disagree on it if two put it in opposite orders, each by more than any stated margin, and it's otherwise too close to tell if one is within that margin. Signs are counted likewise. A percentage is null where the mean size is within the margin. Agreement between methods doesn't show that they're right.", "quantities": [{"quantity": "the monoclinic (P2₁/c) phase's energy over the polar phase's, in meV per formula unit", "methods_and_checks": ["DFT, from structures that the learned potential PET-MAD proposed. Each semilocal functional has its own relaxations, and any other method is a single point on those of r²SCAN+rVV10. The nearest checks against measurements follow, for r²SCAN+rVV10. The tetragonal phase's energy over the monoclinic's at 0 K, against the heats of that change in hot HfO2 and ZrO2: 28% too high on 2 values (mark 30%); the change is 98% off. This missed our marks. Whether the dopants with which one lab found a high remanent polarisation (Y, La, Sr, Ba, Nd, Sm and Er) favour polar over monoclinic HfO2, at 6.25%, more than those with a low one (Al, Ga, In, Mg, Co and Ni): 42 of 42 pairs go the right way. This met our marks. The order within either group wasn't tested. Which way HfO2's phases move with more Y, Sr, Ba, Mg or Ce, against experiment: 5 of 6 go the right way. This met our marks. The wrong one is Mg's."], "members": [{"member": "n = 0 (Zr31SnO64)", "r²SCAN+rVV10": -31.9, "r²SCAN": -48.0, "PBEsol": -50.0, "LDA": -36.9, "HSE06": -59.7}, {"member": "n = 1 (Zr31SnO63)", "r²SCAN+rVV10": -22.5, "r²SCAN": -36.7, "PBEsol": -39.7, "LDA": -28.0, "HSE06": -46.6}, {"member": "n = 2 (Zr31SnO62)", "r²SCAN+rVV10": -36.3, "r²SCAN": -51.7, "PBEsol": -52.6, "LDA": -40.9, "HSE06": -65.3}], "agreement": {"margin": 2.0, "all methods": {"on_each_member's_sign": {"agree": 3, "disagree": 0}, "on_each_pair's_order": {"agree": 3, "disagree": 0}}, "r²SCAN against r²SCAN+rVV10": {"on_each_member's_sign": {"agree": 3, "disagree": 0}, "on_each_pair's_order": {"agree": 3, "disagree": 0}, "mean_difference": -15.2, "mean_absolute_difference_as_percent_of_the_mean_size": 50.4, "mean_absolute_difference_in_changes_between_members_as_percent_of_their_mean_size": 13.8}, "PBEsol against r²SCAN+rVV10": {"on_each_member's_sign": {"agree": 3, "disagree": 0}, "on_each_pair's_order": {"agree": 3, "disagree": 0}, "mean_difference": -17.2, "mean_absolute_difference_as_percent_of_the_mean_size": 56.9, "mean_absolute_difference_in_changes_between_members_as_percent_of_their_mean_size": 13.0}, "LDA against r²SCAN+rVV10": {"on_each_member's_sign": {"agree": 3, "disagree": 0}, "on_each_pair's_order": {"agree": 3, "disagree": 0}, "mean_difference": -5.03, "mean_absolute_difference_as_percent_of_the_mean_size": 16.6, "mean_absolute_difference_in_changes_between_members_as_percent_of_their_mean_size": 6.5}, "HSE06 against r²SCAN+rVV10": {"on_each_member's_sign": {"agree": 3, "disagree": 0}, "on_each_pair's_order": {"agree": 3, "disagree": 0}, "mean_difference": -27.0, "mean_absolute_difference_as_percent_of_the_mean_size": 89.2, "mean_absolute_difference_in_changes_between_members_as_percent_of_their_mean_size": 35.5}}}, {"quantity": "the tetragonal (P4₂/nmc) phase's energy over the polar phase's, in meV per formula unit", "methods_and_checks": ["DFT, from structures that the learned potential PET-MAD proposed. Each semilocal functional has its own relaxations, and any other method is a single point on those of r²SCAN+rVV10. The nearest checks against measurements follow, for r²SCAN+rVV10. The tetragonal phase's energy over the monoclinic's at 0 K, against the heats of that change in hot HfO2 and ZrO2: 28% too high on 2 values (mark 30%); the change is 98% off. This missed our marks. Whether the dopants with which one lab found a high remanent polarisation (Y, La, Sr, Ba, Nd, Sm and Er) favour polar over monoclinic HfO2, at 6.25%, more than those with a low one (Al, Ga, In, Mg, Co and Ni): 42 of 42 pairs go the right way. This met our marks. The order within either group wasn't tested. Which way HfO2's phases move with more Y, Sr, Ba, Mg or Ce, against experiment: 5 of 6 go the right way. This met our marks. The wrong one is Mg's."], "members": [{"member": "n = 0 (Zr31SnO64)", "r²SCAN+rVV10": 26.2, "r²SCAN": 29.4, "PBEsol": 24.9, "LDA": 9.6, "HSE06": 30.2}, {"member": "n = 1 (Zr31SnO63)", "r²SCAN+rVV10": 17.9, "r²SCAN": 21.6, "PBEsol": 18.3, "LDA": 2.7, "HSE06": 22.5}, {"member": "n = 2 (Zr31SnO62)", "r²SCAN+rVV10": 3.0, "r²SCAN": 7.0, "PBEsol": 4.5, "LDA": -11.9, "HSE06": 8.1}], "agreement": {"margin": 2.0, "all methods": {"on_each_member's_sign": {"agree": 2, "disagree": 1}, "on_each_pair's_order": {"agree": 3, "disagree": 0}}, "r²SCAN against r²SCAN+rVV10": {"on_each_member's_sign": {"agree": 3, "disagree": 0}, "on_each_pair's_order": {"agree": 3, "disagree": 0}, "mean_difference": 3.63, "mean_absolute_difference_as_percent_of_the_mean_size": 23.1, "mean_absolute_difference_in_changes_between_members_as_percent_of_their_mean_size": 3.4}, "PBEsol against r²SCAN+rVV10": {"on_each_member's_sign": {"agree": 3, "disagree": 0}, "on_each_pair's_order": {"agree": 3, "disagree": 0}, "mean_difference": 0.2, "mean_absolute_difference_as_percent_of_the_mean_size": 6.8, "mean_absolute_difference_in_changes_between_members_as_percent_of_their_mean_size": 12.1}, "LDA against r²SCAN+rVV10": {"on_each_member's_sign": {"agree": 2, "disagree": 1}, "on_each_pair's_order": {"agree": 3, "disagree": 0}, "mean_difference": -15.6, "mean_absolute_difference_as_percent_of_the_mean_size": 99.2, "mean_absolute_difference_in_changes_between_members_as_percent_of_their_mean_size": 7.3}, "HSE06 against r²SCAN+rVV10": {"on_each_member's_sign": {"agree": 3, "disagree": 0}, "on_each_pair's_order": {"agree": 3, "disagree": 0}, "mean_difference": 4.57, "mean_absolute_difference_as_percent_of_the_mean_size": 29.1, "mean_absolute_difference_in_changes_between_members_as_percent_of_their_mean_size": 4.7}}}, {"quantity": "the polar phase's gap, in eV", "methods_and_checks": ["DFT, from structures that the learned potential PET-MAD proposed. Each semilocal functional has its own relaxations, and any other method is a single point on those of r²SCAN+rVV10. The gap counts a defect's level. The nearest checks against measurements follow. The HSE06 gap, against a film of Hf0.5Zr0.5O2: 6% too high on 1 value (mark 10%). This met our marks."], "members": [{"member": "n = 0 (Zr31SnO64)", "r²SCAN+rVV10": 4.23, "r²SCAN": 4.24, "PBEsol": 3.6, "LDA": 3.65, "HSE06": 5.33}, {"member": "n = 1 (Zr31SnO63)", "r²SCAN+rVV10": 2.91, "r²SCAN": 2.92, "PBEsol": 2.53, "LDA": 2.5, "HSE06": 3.58}, {"member": "n = 2 (Zr31SnO62)", "r²SCAN+rVV10": 1.82, "r²SCAN": 1.82, "PBEsol": 1.53, "LDA": 1.51, "HSE06": 2.28}], "agreement": {"margin": 0.03, "all methods": {"on_each_member's_sign": {"agree": 3, "disagree": 0}, "on_each_pair's_order": {"agree": 3, "disagree": 0}}, "r²SCAN against r²SCAN+rVV10": {"on_each_member's_sign": {"agree": 3, "disagree": 0}, "on_each_pair's_order": {"agree": 3, "disagree": 0}, "mean_difference": 0.00667, "mean_absolute_difference_as_percent_of_the_mean_size": 0.2, "mean_absolute_difference_in_changes_between_members_as_percent_of_their_mean_size": 0.4}, "PBEsol against r²SCAN+rVV10": {"on_each_member's_sign": {"agree": 3, "disagree": 0}, "on_each_pair's_order": {"agree": 3, "disagree": 0}, "mean_difference": -0.433, "mean_absolute_difference_as_percent_of_the_mean_size": 14.5, "mean_absolute_difference_in_changes_between_members_as_percent_of_their_mean_size": 14.1}, "LDA against r²SCAN+rVV10": {"on_each_member's_sign": {"agree": 3, "disagree": 0}, "on_each_pair's_order": {"agree": 3, "disagree": 0}, "mean_difference": -0.433, "mean_absolute_difference_as_percent_of_the_mean_size": 14.5, "mean_absolute_difference_in_changes_between_members_as_percent_of_their_mean_size": 11.2}, "HSE06 against r²SCAN+rVV10": {"on_each_member's_sign": {"agree": 3, "disagree": 0}, "on_each_pair's_order": {"agree": 3, "disagree": 0}, "mean_difference": 0.743, "mean_absolute_difference_as_percent_of_the_mean_size": 24.9, "mean_absolute_difference_in_changes_between_members_as_percent_of_their_mean_size": 26.6}}}, {"quantity": "the barrier to uniform reversal by the tetragonal structure, in meV per formula unit", "methods_and_checks": ["DFT, from structures that the learned potential PET-MAD proposed. Each semilocal functional has its own relaxations, and any other method is a single point on those of r²SCAN+rVV10. A barrier is its top over the starting state, so it leaves out the larger climb from any lower structure on the way. Barriers have no measured values. The nearest checks against measurements follow, for r²SCAN+rVV10. The steepest slope of a uniform reversal's energy against its polarisation, on the route where it's least, against the coercive fields along c of (111) HfO2 films with Ce, Y or Zr: 7.7 times as large on 5 values (mark 50%). This missed our marks. Films switch by nuclei and moving walls."], "members": [{"member": "n = 0 (Zr31SnO64)", "r²SCAN+rVV10": 40.9, "r²SCAN": 39.9, "PBEsol": 39.2, "LDA": 37.1, "HSE06": 39.4}, {"member": "n = 1 (Zr31SnO63)", "r²SCAN+rVV10": 40.0, "r²SCAN": 38.1, "PBEsol": 39.4, "LDA": 38.2, "HSE06": 37.5}, {"member": "n = 2 (Zr31SnO62)", "note": "No value, as the reversed state relaxed to a structure nearer to the tetragonal phase."}], "agreement": {"margin": 2.0, "all methods": {"on_each_member's_sign": {"agree": 2, "disagree": 0}, "on_each_pair's_order": {"agree": 0, "disagree": 0, "too_close_to_tell": 1}}, "r²SCAN against r²SCAN+rVV10": {"on_each_member's_sign": {"agree": 2, "disagree": 0}, "on_each_pair's_order": {"agree": 0, "disagree": 0, "too_close_to_tell": 1}, "mean_difference": -1.45, "mean_absolute_difference_as_percent_of_the_mean_size": 3.6, "mean_absolute_difference_in_changes_between_members_as_percent_of_their_mean_size": null}, "PBEsol against r²SCAN+rVV10": {"on_each_member's_sign": {"agree": 2, "disagree": 0}, "on_each_pair's_order": {"agree": 0, "disagree": 0, "too_close_to_tell": 1}, "mean_difference": -1.15, "mean_absolute_difference_as_percent_of_the_mean_size": 2.8, "mean_absolute_difference_in_changes_between_members_as_percent_of_their_mean_size": null}, "LDA against r²SCAN+rVV10": {"on_each_member's_sign": {"agree": 2, "disagree": 0}, "on_each_pair's_order": {"agree": 0, "disagree": 0, "too_close_to_tell": 1}, "mean_difference": -2.8, "mean_absolute_difference_as_percent_of_the_mean_size": 6.9, "mean_absolute_difference_in_changes_between_members_as_percent_of_their_mean_size": null}, "HSE06 against r²SCAN+rVV10": {"on_each_member's_sign": {"agree": 2, "disagree": 0}, "on_each_pair's_order": {"agree": 0, "disagree": 0, "too_close_to_tell": 1}, "mean_difference": -2.0, "mean_absolute_difference_as_percent_of_the_mean_size": 4.9, "mean_absolute_difference_in_changes_between_members_as_percent_of_their_mean_size": null}}}, {"quantity": "the barrier to uniform reversal across the cation planes, in meV per formula unit", "methods_and_checks": ["DFT, from structures that the learned potential PET-MAD proposed. Each semilocal functional has its own relaxations, and any other method is a single point on those of r²SCAN+rVV10. A barrier is its top over the starting state, so it leaves out the larger climb from any lower structure on the way. Barriers have no measured values. The nearest checks against measurements follow, for r²SCAN+rVV10. The steepest slope of a uniform reversal's energy against its polarisation, on the route where it's least, against the coercive fields along c of (111) HfO2 films with Ce, Y or Zr: 7.7 times as large on 5 values (mark 50%). This missed our marks. Films switch by nuclei and moving walls."], "members": [{"member": "n = 0 (Zr31SnO64)", "r²SCAN+rVV10": 129.4, "r²SCAN": 143.0, "PBEsol": 134.9, "LDA": 130.6, "HSE06": 164.1}, {"member": "n = 1 (Zr31SnO63)", "r²SCAN+rVV10": 121.0, "r²SCAN": 134.0, "PBEsol": 126.0, "LDA": 121.7, "HSE06": 154.3}, {"member": "n = 2 (Zr31SnO62)", "r²SCAN+rVV10": 116.9, "r²SCAN": 131.4, "PBEsol": 120.6, "LDA": 114.0, "HSE06": 151.9}], "agreement": {"margin": 2.0, "all methods": {"on_each_member's_sign": {"agree": 3, "disagree": 0}, "on_each_pair's_order": {"agree": 3, "disagree": 0}}, "r²SCAN against r²SCAN+rVV10": {"on_each_member's_sign": {"agree": 3, "disagree": 0}, "on_each_pair's_order": {"agree": 3, "disagree": 0}, "mean_difference": 13.7, "mean_absolute_difference_as_percent_of_the_mean_size": 11.2, "mean_absolute_difference_in_changes_between_members_as_percent_of_their_mean_size": 12.0}, "PBEsol against r²SCAN+rVV10": {"on_each_member's_sign": {"agree": 3, "disagree": 0}, "on_each_pair's_order": {"agree": 3, "disagree": 0}, "mean_difference": 4.73, "mean_absolute_difference_as_percent_of_the_mean_size": 3.9, "mean_absolute_difference_in_changes_between_members_as_percent_of_their_mean_size": 14.4}, "LDA against r²SCAN+rVV10": {"on_each_member's_sign": {"agree": 3, "disagree": 0}, "on_each_pair's_order": {"agree": 3, "disagree": 0}, "mean_difference": -0.333, "mean_absolute_difference_as_percent_of_the_mean_size": 1.3, "mean_absolute_difference_in_changes_between_members_as_percent_of_their_mean_size": 32.8}, "HSE06 against r²SCAN+rVV10": {"on_each_member's_sign": {"agree": 3, "disagree": 0}, "on_each_pair's_order": {"agree": 3, "disagree": 0}, "mean_difference": 34.3, "mean_absolute_difference_as_percent_of_the_mean_size": 28.0, "mean_absolute_difference_in_changes_between_members_as_percent_of_their_mean_size": 13.6}}}, {"quantity": "the barrier on the lowest free path found, in meV per formula unit", "methods_and_checks": ["DFT, from structures that the learned potential PET-MAD proposed. Each semilocal functional has its own relaxations, and any other method is a single point on those of r²SCAN+rVV10. A barrier is its top over the starting state, so it leaves out the larger climb from any lower structure on the way. On a free path the rows of atoms needn't reverse in step, so its barrier depends on the cell's size. The main method is r²SCAN+rVV10. The other methods have only the saddle that is highest in the main one. Barriers have no measured values. The nearest checks against measurements follow, for r²SCAN+rVV10. The steepest slope of a uniform reversal's energy against its polarisation, on the route where it's least, against the coercive fields along c of (111) HfO2 films with Ce, Y or Zr: 7.7 times as large on 5 values (mark 50%). This missed our marks. Films switch by nuclei and moving walls."], "members": [{"member": "n = 0 (Zr31SnO64)", "r²SCAN+rVV10": 38.6, "r²SCAN": 36.9, "PBEsol": 38.2, "LDA": 35.9, "HSE06": 36.4}, {"member": "n = 1 (Zr31SnO63)", "r²SCAN+rVV10": 34.9, "r²SCAN": 33.8, "PBEsol": 34.3, "LDA": 31.3, "HSE06": 33.1}, {"member": "n = 2 (Zr31SnO62)", "note": "No value, for a reason that its own record gives."}], "agreement": {"margin": 2.0, "all methods": {"on_each_member's_sign": {"agree": 2, "disagree": 0}, "on_each_pair's_order": {"agree": 1, "disagree": 0}}, "r²SCAN against r²SCAN+rVV10": {"on_each_member's_sign": {"agree": 2, "disagree": 0}, "on_each_pair's_order": {"agree": 1, "disagree": 0}, "mean_difference": -1.4, "mean_absolute_difference_as_percent_of_the_mean_size": 3.8, "mean_absolute_difference_in_changes_between_members_as_percent_of_their_mean_size": 16.2}, "PBEsol against r²SCAN+rVV10": {"on_each_member's_sign": {"agree": 2, "disagree": 0}, "on_each_pair's_order": {"agree": 1, "disagree": 0}, "mean_difference": -0.5, "mean_absolute_difference_as_percent_of_the_mean_size": 1.4, "mean_absolute_difference_in_changes_between_members_as_percent_of_their_mean_size": 5.4}, "LDA against r²SCAN+rVV10": {"on_each_member's_sign": {"agree": 2, "disagree": 0}, "on_each_pair's_order": {"agree": 1, "disagree": 0}, "mean_difference": -3.15, "mean_absolute_difference_as_percent_of_the_mean_size": 8.6, "mean_absolute_difference_in_changes_between_members_as_percent_of_their_mean_size": 24.3}, "HSE06 against r²SCAN+rVV10": {"on_each_member's_sign": {"agree": 2, "disagree": 0}, "on_each_pair's_order": {"agree": 1, "disagree": 0}, "mean_difference": -2.0, "mean_absolute_difference_as_percent_of_the_mean_size": 5.4, "mean_absolute_difference_in_changes_between_members_as_percent_of_their_mean_size": 10.8}}}, {"quantity": "the polarisation that reverses by the tetragonal structure, in μC/cm²", "methods_and_checks": ["DFT, from structures that the learned potential PET-MAD proposed. Each semilocal functional has its own relaxations, and any other method is a single point on those of r²SCAN+rVV10. The nearest checks against measurements follow, for r²SCAN+rVV10. The polarisation by the tetragonal route, against spontaneous ones inferred from Y-doped HfO2 films: 12% off on 3 values (mark 20%). This met our marks. That polarisation, against √3 times the remanent one of (111) HfO2 films with Ce, Y or Zr: 2.1 times as large on 5 values (mark 20%); the changes are 46% off; 2 of 2 go the right way. This missed our marks. A remanent value counts only the part of a film that is polar and switches."], "members": [{"member": "n = 0 (Zr31SnO64)", "r²SCAN+rVV10": 52.7, "r²SCAN": 50.3, "PBEsol": 53.4, "LDA": 55.7}, {"member": "n = 1 (Zr31SnO63)", "r²SCAN+rVV10": 48.6, "r²SCAN": 46.2, "PBEsol": 49.4, "LDA": 51.5}, {"member": "n = 2 (Zr31SnO62)", "note": "No value, as the reversed state relaxed to a structure nearer to the tetragonal phase."}], "agreement": {"margin": 0.3, "all methods": {"on_each_member's_sign": {"agree": 2, "disagree": 0}, "on_each_pair's_order": {"agree": 1, "disagree": 0}}, "r²SCAN against r²SCAN+rVV10": {"on_each_member's_sign": {"agree": 2, "disagree": 0}, "on_each_pair's_order": {"agree": 1, "disagree": 0}, "mean_difference": -2.4, "mean_absolute_difference_as_percent_of_the_mean_size": 4.7, "mean_absolute_difference_in_changes_between_members_as_percent_of_their_mean_size": 0.0}, "PBEsol against r²SCAN+rVV10": {"on_each_member's_sign": {"agree": 2, "disagree": 0}, "on_each_pair's_order": {"agree": 1, "disagree": 0}, "mean_difference": 0.75, "mean_absolute_difference_as_percent_of_the_mean_size": 1.5, "mean_absolute_difference_in_changes_between_members_as_percent_of_their_mean_size": 2.4}, "LDA against r²SCAN+rVV10": {"on_each_member's_sign": {"agree": 2, "disagree": 0}, "on_each_pair's_order": {"agree": 1, "disagree": 0}, "mean_difference": 2.95, "mean_absolute_difference_as_percent_of_the_mean_size": 5.8, "mean_absolute_difference_in_changes_between_members_as_percent_of_their_mean_size": 2.4}}}, {"quantity": "the polarisation that reverses across the cation planes, in μC/cm²", "methods_and_checks": ["DFT, from structures that the learned potential PET-MAD proposed. Each semilocal functional has its own relaxations, and any other method is a single point on those of r²SCAN+rVV10. The nearest checks against measurements follow, for r²SCAN+rVV10. The polarisation by the tetragonal route, against spontaneous ones inferred from Y-doped HfO2 films: 12% off on 3 values (mark 20%). This met our marks. That polarisation, against √3 times the remanent one of (111) HfO2 films with Ce, Y or Zr: 2.1 times as large on 5 values (mark 20%); the changes are 46% off; 2 of 2 go the right way. This missed our marks. A remanent value counts only the part of a film that is polar and switches."], "members": [{"member": "n = 0 (Zr31SnO64)", "r²SCAN+rVV10": 67.4, "r²SCAN": 69.2, "PBEsol": 67.2, "LDA": 66.8}, {"member": "n = 1 (Zr31SnO63)", "r²SCAN+rVV10": 66.0, "r²SCAN": 67.7, "PBEsol": 65.8, "LDA": 65.6}, {"member": "n = 2 (Zr31SnO62)", "r²SCAN+rVV10": 66.0, "r²SCAN": 67.9, "PBEsol": 65.6, "LDA": 65.3}], "agreement": {"margin": 0.3, "all methods": {"on_each_member's_sign": {"agree": 3, "disagree": 0}, "on_each_pair's_order": {"agree": 2, "disagree": 0, "too_close_to_tell": 1}}, "r²SCAN against r²SCAN+rVV10": {"on_each_member's_sign": {"agree": 3, "disagree": 0}, "on_each_pair's_order": {"agree": 2, "disagree": 0, "too_close_to_tell": 1}, "mean_difference": 1.8, "mean_absolute_difference_as_percent_of_the_mean_size": 2.7, "mean_absolute_difference_in_changes_between_members_as_percent_of_their_mean_size": 14.3}, "PBEsol against r²SCAN+rVV10": {"on_each_member's_sign": {"agree": 3, "disagree": 0}, "on_each_pair's_order": {"agree": 2, "disagree": 0, "too_close_to_tell": 1}, "mean_difference": -0.267, "mean_absolute_difference_as_percent_of_the_mean_size": 0.4, "mean_absolute_difference_in_changes_between_members_as_percent_of_their_mean_size": 14.3}, "LDA against r²SCAN+rVV10": {"on_each_member's_sign": {"agree": 3, "disagree": 0}, "on_each_pair's_order": {"agree": 2, "disagree": 0, "too_close_to_tell": 1}, "mean_difference": -0.567, "mean_absolute_difference_as_percent_of_the_mean_size": 0.9, "mean_absolute_difference_in_changes_between_members_as_percent_of_their_mean_size": 21.4}}}]}